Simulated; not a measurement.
{"formula": "La2ScTiO6", "space_group": "P2_1/c", "property": "magnetic ordering temperature, exchange couplings and magnons", "method": {"name": "r²SCAN+U (U = 1.4 eV on Ti) fit to collinear orders' energies, with a classical Monte Carlo", "program": "The DFT code and UppASD 6.0.2", "known_error": "On oxides and fluorides with a U it was mostly too low, and came within a quarter of the measured ordering temperature for 7 of 9 in our first test but only 1 of 11 in a second, where it gave 0.1 to 2 times the measured one, and it was far too high for a ferromagnetic iodide."}, "notes": ["These values belong to the calculated collinear order, which may well not be the real one, and another order would have others.", "The couplings are from the energies of collinear orders, with the relaxed crystal held. 17 runs were made, in cells of up to 40 atoms. The k-meshes have 16 to 36 points.", "The model leaves out anisotropy, which can hold a collinear order against a small gain.", "The Curie–Weiss temperature is much rougher than an ordering temperature, and can have the wrong sign where couplings compete.", "A coupling's neighbours are the number of such pairs that an atom of its first site has, on average.", "With the same couplings, quantum spins S would have mean-field and Curie–Weiss temperatures (S + 1)/S times as large as these classical ones.", "With a U the couplings and magnons may still be too strong. Classical spins order too low, which can hide that in the temperature.", "The remaining notes are on the crystal's structure and ground state.", "r²SCAN+U can choose the wrong magnetic order, or give one to a crystal that really has none.", "A U can give moments to a compound with one d electron that really has none, as it does the metal SrVO₃, and VO₂, whose ions really pair."], "caution": "Some of these results are doubtful; see the notes after them.", "structure": {"cell": {"a": 5.665, "b": 5.725, "c": 9.752, "beta": 124.97}, "sites": [["La", "4e", 0.2623, 0.0487, 0.7521], ["Sc", "2a", 0, 0, 0], ["Ti", "2d", 0.5, 0, 0.5], ["O", "4e", 0.162, 0.0199, 0.2539], ["O", "4e", 0.2524, 0.7006, 0.045], ["O", "4e", 0.3456, 0.2062, 0.0509]], "relaxed_in": "r²SCAN+U (U = 1.4 eV on Ti)", "starting_structure": "a calculated one from the Alexandria database"}, "values": {"curie_temperature_K": null, "mean_field_temperature_K": null, "curie_weiss_temperature_K": 0.98, "model_keeps_the_order": false, "magnon_bandwidth_meV": null, "mean_spins_with_what_they_induce_μB": {"Ti": 1.0}, "chief_couplings": [{"pair": "Ti–Ti", "distance_Å": 5.65, "neighbours": 4, "J_meV": 0.17}, {"pair": "Ti–Ti", "distance_Å": 5.69, "neighbours": 4, "J_meV": 0.1}, {"pair": "Ti–Ti", "distance_Å": 5.73, "neighbours": 2, "J_meV": -0.3}, {"pair": "Ti–Ti", "distance_Å": 7.99, "neighbours": 2, "J_meV": -0.03}, {"pair": "Ti–Ti", "distance_Å": 8.05, "neighbours": 2, "J_meV": -0.08}]}, "ground_state": {"method": "r²SCAN+U", "program": "dft", "energy_above_hull_meV_per_atom": 3, "magnetic_order": "ferromagnetic", "kind_of_order_is_decided_in_this_method": false}, "notes_on_the_results": {"notes": ["They are fitted to E = −Σ J e·e over pairs of unit vectors, so a positive J favours parallel spins. There are 6 couplings, out to 8.1 Å, which take in those of longer bonds. Of the couplings, 1 is too small to tell from none, and taken as none. The fit misses the energies by 0.03 meV per spin, where those energies span 1.3 meV per spin. So large a misfit could hide weak couplings that matter, so the results are rough. One of the orders lies 0.25 meV per spin below the calculated order.", "All of one atom's couplings add up to: Ti +0.25 meV.", "Cooled in UppASD, the model ends in a spiral with a period of about 15 Å, 0.31 meV per spin below this order. That gain is 70.9% of the cooled state's energy. In that state the Ti–Ti pairs at 5.65 Å that are parallel in this order have a mean cosine of +0.34, and the Ti–Ti pairs at 5.73 Å that are parallel in this order have a mean cosine of −0.77.", "In a classical Monte Carlo (UppASD) the cooled state orders at 1.7 K, against 3.3 K in mean field. Since that state isn't the collinear order that was calculated, neither of its temperatures is given as a value.", "The remaining notes are on the crystal's structure and ground state.", "The magnetic order is undecided, since the lowest states are too close to rank with confidence.", "The gap depends on the order: in r²SCAN+U and on the same k-points, another state, with opposed spins and no net moment, has a gap that is 0.15 eV wider."]}, "run_times": {"this_property": ["r²SCAN+U single point, 16 runs (spin-polarised): from 13 s (20 atoms, 36 k-points) to 38 s (40 atoms, 16 k-points) on 16 vCPUs (AMD EPYC), summing to 6.3 min.", "r²SCAN+U single point (20 atoms, 36 k-points, spin-polarised): 17 s on 4 vCPUs (AMD EPYC).", "UppASD, classical Heisenberg Monte Carlo temperature scan with the model's ground state (2 spins and 14 couplings per cell, supercells of some thousands of spins): 35 s on 16 vCPUs (AMD EPYC).", "Together these used 1.9 vCPU-hours."]}}